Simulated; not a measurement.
{"fragment": "Al(N(CH3)2)3", "formula": "AlC6H18N3", "face": "RhAl(110)", "about": "Part of a network of reactions for the thermal atomic layer deposition of RhAl on itself. The slab was cut from the crystal at rev-vdW-DF2's lattice (a = 2.990 Å), and is 6.4 Å thick, with its lowest 50% of atoms held and Al and Rh outermost. In rev-vdW-DF2 it had the lowest surface energy of 8 endings of 5 low-index faces that aren't polar, each in its smallest cell, at chemical potentials midway between those of the film's equilibria with its two neighbouring solids. In rev-vdW-DF2's tests of this slab with Cl, CO and an adatom, a finer k-mesh than the energies' moved an energy of adsorption by up to 0.04 eV (2.3%), a wider cell (where the site was the same) by 0.009 eV (0.5%), and more held layers by 0.06 eV (3.7%), where the percentages are of those energies' mean size.", "method": "Plane-wave PAW DFT. rev-vdW-DF2 made the structures and vibrations, from starts that learned potentials proposed, and r²SCAN+rVV10, optB88-vdW and RPBE are single points on those structures. optB88-vdW is close kin to rev-vdW-DF2, so their agreement shows little, and RPBE has no dispersion, so it binds large fragments too weakly. A star marks what is adsorbed. Each fragment is alone in its cell on a clean face, where a film that grows is crowded and rough. Energies are electronic, with no zero-point energy unless they say so. The slab is Al56Rh56, with its lowest 56 atoms held, in a cell of 1.77 nm² by 25 Å, with a dipole correction. Its k-mesh is 2×2 shifted for structures and 2×2 shifted for energies, which are extrapolated from a Gaussian smearing of 0.2 eV. Each energy had a search for lower electronic states. rev-vdW-DF2's also tested for a magnet, and the other methods have spin only where it found one. Free molecules and solids were relaxed in rev-vdW-DF2 too, in cells and meshes of their own, and each method has one cutoff for them and the slab. Atoms count as bonded within 1.22 times the sum of their covalent radii plus 0.1 Å, and hollows of different stacking aren't told apart. Wavenumbers are with the slab held still, so by the reduced mass the stretch of a bond to one of its atoms is too low, by up to about half where that atom is much the lighter.", "search": "The learned potential PET-MAD relaxed 112 starts, which were made by bringing the free molecule down onto the face, and as that could put its centre on the slab, 72 more that were docked. It then tried 96 changes to the lowest. Another learned potential relaxed 144 more starts. DFT relaxed 5 of the proposed structures. Its state came from none of those searches' starts, but from a second search or a saddle's descent.", "known_errors": ["Against 9 binding energies of H, O and small molecules on Ru, Rh and Ir, derived from measurements, the mean absolute error was 0.33 eV (29% of the mean size) in rev-vdW-DF2, 0.49 (43%) in r²SCAN+rVV10, 0.33 (29%) in optB88-vdW and 0.29 (25%) in RPBE. In rev-vdW-DF2, all of them were too strong. RPBE's error is mostly that of NH₃ and two alkanes, which it binds too weakly or not at all. In rev-vdW-DF2, 7 differences between them of over 0.2 eV (0.61 on average) were 25% off, and 100% had the right sign. So rev-vdW-DF2 missed our pass mark (0.2 eV and 25%, with differences under 50% off and 85% right in sign). Trends between faces are barely tested. No measured case had a halogen, a precursor or a large ligand, or was on Mo or a compound.", "In all 26 whole reactions that were checked against tabulated enthalpies (of metal halides, carbonyls and RuO₄), all four methods put the way from the gaseous precursor to the film too far uphill, by a mean 1.6 to 1.9 eV a molecule (47% to 57% of the mean size). Their spread doesn't show this error, and how it's shared among the steps is unknown.", "A random 75 early fragments were searched again, about three times as hard and from another seed. In rev-vdW-DF2 that found a state over 0.1 eV lower (3% of a mean formation energy) in 6 of them, by at most 0.8 eV. The larger ones among them had had about 50 to 65 starts on PET-MAD, where later ones have 112."], "adsorption_energy_eV": {"reaction": "Al(N(CH3)2)3(g) → Al(N(CH3)2)3*", "rev-vdW-DF2": -2.69, "r²SCAN+rVV10": -2.9, "optB88-vdW": -2.85, "RPBE": -0.83, "range": "2.07 eV, 89% of their mean size (0.21 eV without RPBE)", "signs": "agree"}, "formation_energy_eV": {"reaction": "Al(solid) + 6 CH4(g) + 3 NH3(g) → Al(N(CH3)2)3* + 7.5 H2(g)", "rev-vdW-DF2": 2.28, "r²SCAN+rVV10": 2.82, "optB88-vdW": 1.78, "RPBE": 5.62, "range": "3.84 eV, 123% of their mean size (1.04 eV without RPBE)", "signs": "agree"}, "desorption": {"about": "Whole, by detailed balance with an ideal gas, assuming that every collision sticks with no barrier, on 15 sites a nm². It may react sooner. The adsorbate's atoms vibrate harmonically on a rigid slab, with imaginary modes and those under 50 cm⁻¹ raised to that, which understates the entropy of what is loosely bound.", "°C": [200, 300, 400], "rev-vdW-DF2_zero_point_change_on_adsorbing_eV": 0.01, "free_energy_of_adsorption_at_10_Pa_eV": {"rev-vdW-DF2": [-1.2, -0.9, -0.6], "r²SCAN+rVV10": [-1.41, -1.1, -0.8], "optB88-vdW": [-1.36, -1.06, -0.76], "RPBE": [0.65, 0.96, 1.26]}, "log10_rate_constant_per_s": {"rev-vdW-DF2": [-9.0, -4.1, -0.7], "r²SCAN+rVV10": [-11.2, -6.0, -2.3], "optB88-vdW": [-10.7, -5.5, -1.9], "RPBE": [10.8, 12.2, 13.2], "range": [22.0, 18.2, 15.5], "range_without_RPBE": [2.2, 1.9, 1.6]}}, "in_rev-vdW-DF2": {"bonded": "Al to 2 Al and 1 Rh; N to 1 Al (×2)", "bonds_to_the_slab_Å": {"Al1–Rh(s)": [2.46], "Al1–Al(s)": [2.95, 2.96], "N6–Al(s)": [2.05], "N15–Al(s)": [2.05]}, "own_bonds_Å": {"Al1–N6": 2.01, "C2–N6": 1.48, "N6–C7": 1.49, "Al1–N15": 2.01, "C11–N15": 1.48, "N15–C16": 1.48, "Al1–N24": 1.83, "C20–N24": 1.45, "N24–C25": 1.44}, "bader_charge_e": -0.24, "bader_charges_e": {"Al1": 2.29, "C2": 0.29, "N6": -1.47, "C7": 0.29, "C11": 0.29, "N15": -1.47, "C16": 0.29, "C20": 0.35, "N24": -1.37, "C25": 0.36}, "work_function_eV": {"clean": 5.02, "with_it": 4.39}, "d_band_centre_of_the_bonded_atoms_when_clean_eV": -1.62, "largest_move_of_a_slab_atom_Å": 0.44, "wavenumbers_cm-1": "45 61 64 69 89 127 137 156 177 186 196 200 205 228 230 240 256 263 265 273 288 339 352 356 377 422 452 477 492 582 872 876 962 1015 1018 1049 1071 1073 1076 1085 1090 1111 1133 1136 1155 1196 1198 1231 1370 1373 1378 1382 1401 1405 1408 1408 1414 1416 1425 1432 1434 1442 1446 1448 1455 1466 2778 2825 2834 2840 2850 2883 2889 2901 2902 2938 2940 2944 2962 2963 2974 2990 2992 2995", "poses_and_their_eV_above_it_on_the_structures_mesh": [["Al to 2 Al and 1 Rh; N to 1 Al (×2)", 0.0], ["Al to 2 Al and 1 Rh; N to 1 Al (×2)", 0.07], ["Al to 1 Al and 2 Rh; N to 1 Al; N to 1 Rh", 0.35], ["Al to 1 Al and 2 Rh; N to 1 Rh (×2)", 0.67]], "structure_Å": "Al1 0.00 0.00 2.22; C2 2.91 -0.06 3.09; H3 3.08 0.89 2.56; H4 2.68 0.15 4.15; H5 3.86 -0.63 3.05; N6 1.82 -0.82 2.45; C7 1.71 -2.13 3.15; H8 2.64 -2.70 3.02; H9 0.88 -2.72 2.74; H10 1.53 -1.98 4.23; C11 0.94 2.75 3.08; H12 1.07 2.47 4.14; H13 0.73 3.84 3.03; H14 1.89 2.58 2.55; N15 -0.16 1.99 2.45; C16 -1.41 2.35 3.15; H17 -1.63 3.42 3.01; H18 -1.34 2.13 4.23; H19 -2.26 1.77 2.75; C20 -0.81 -0.54 4.87; H21 0.07 0.11 5.01; H22 -1.66 -0.06 5.40; H23 -0.60 -1.49 5.41; N24 -1.09 -0.76 3.47; C25 -2.23 -1.62 3.29; H26 -2.45 -1.77 2.21; H27 -2.08 -2.64 3.72; H28 -3.16 -1.21 3.75; Al(s) 2.10 -1.08 0.44; Al(s) -0.31 2.33 0.43; Rh(s) -0.31 -0.22 -0.21"}, "run_times": ["a search for a fragment's poses with the learned potential PET-MAD (140 atoms): 3,825 s on 16 vCPUs (AMD EPYC).", "relaxations with a learned potential, and not DFT (140 atoms): 58 s on one shared H100.", "rev-vdW-DF2 relaxation of a slab, 6 runs (112 to 140 atoms): 67 to 1,499 s each on 16 vCPUs (AMD EPYC, Intel Xeon).", "rev-vdW-DF2 single point on a slab, with a search for lower electronic states, 3 runs (112 to 140 atoms): 44 to 496 s each on 16 vCPUs (AMD EPYC).", "r²SCAN+rVV10 single point on a slab, with a search for lower electronic states, 2 runs (112 to 140 atoms): 207 to 214 s each on 16 vCPUs (AMD EPYC).", "optB88-vdW single point on a slab, with a search for lower electronic states, 2 runs (112 to 140 atoms): 57 to 58 s each on 16 vCPUs (AMD EPYC).", "RPBE single point on a slab, with a search for lower electronic states, 2 runs (112 to 140 atoms): 45 to 69 s each on 16 vCPUs (AMD EPYC, Intel Xeon).", "rev-vdW-DF2 force constants of an adsorbate by finite differences in the DFT code, 5 runs (140 atoms): 961 to 1,958 s each on 16 vCPUs (AMD EPYC, Intel Xeon)."]}